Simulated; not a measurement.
{"material": "VGe₂ on β-Ga₂O₃(001)", "family": "contacts to zinc oxide and gallium oxide", "design": {"semiconductor": "beta-Ga2O3", "face": "(001)", "contact": "VGe2"}, "name": "VGe₂ on β-Ga₂O₃(001)", "semiconductor": "beta-Ga2O3", "semiconductor_face": "(001)", "contact": "VGe2", "contact_structure": "CrSi₂ type", "contact_space_group": "P6_222", "spin": "none, so any magnetic order is left out", "terminating_element": null, "segregated_element": null, "method": "Periodic cells of alternating semiconductor and contact, each with two interfaces and its own orientation of the contact, which takes the strain. The learned potential PET-MAD chose each cell's endings and arrangement. The DFT code then relaxed all but the semiconductor's middle in r²SCAN (PAW, 480 eV). A barrier joins r²SCAN's Fermi level to the bulk's HSE06 band edges through the electrostatic potential in that middle. It and the interface energy are means of the cell's two interfaces. The interface energy is against the bulk semiconductor and the strained contact, whose strain energy is the learned potential's, at the chemical potentials given, which are in the middle of any range that is left free, and against the pure element for any added atoms. That with no reservoir has each cell at the potentials that favour it least, of those that the two crystals allow. A relaxation has settled once its forces are under 0.12 eV/Å and the next step promises under 0.03 eV, or once they are under 0.35 eV/Å and two steps have gained under 0.03 eV.", "check_against_measurements": {"summary": "This method failed its comparison with measurements on such contacts. Against published electron barriers of 28 contacts on ZnO and β-Ga₂O₃, it was 0.57 eV off (root mean square), and 0.28 eV too low on average. The difference between two contacts was 0.75 eV off, which is worse than the 0.25 eV of predicting none, as it makes barriers vary with the metal far more than measured ones do. Compounds and interface energies are unchecked. That comparison came before the search was made to favour stoichiometric faces, and a rerun of most of its cases was still worse than predicting none. The calculated gaps of ZnO and β-Ga₂O₃ are only 2.50 and 4.19 eV, against a measured 3.35 (as quoted in Allen's thesis, University of Canterbury, 2008) and 4.88 (as quoted by Mock et al., Physical Review B 96, 245205, 2017), so hole barriers are probably too low. So these values are this method's, and aren't known to be a real contact's.", "properties": {}}, "notes": ["with one cell, the barrier is that of the arrangement found, and another search could give a different one", "every interface is clean and at 0 K; the search lets the outer 3 to 4 Å of each crystal mix, which for a reactive metal can take up most or all of the contact, as that may be only 11 Å thick", "the search is short and can miss the lowest arrangement, and the barriers have no image lowering or band bending", "the k-mesh is shifted to leave out the zone's centre, so states at a band's very edge aren't sampled; a negative barrier means that the Fermi level lies in the band, and its size is rough", "in choosing the cells, any more or less O than a stoichiometric face has was priced at whichever end of the semiconductor's range of chemical potentials favours it least"], "caution": "Some of these results are doubtful; see the notes after them.", "electron_barrier_eV": 0.44, "hole_barrier_eV": 3.75, "hse06_band_gap_eV": 4.19, "interface_energy_J_per_m2": 0.85, "interface_energy_with_no_reservoir_J_per_m2": 1.0, "values_are": "means over the cells", "cells_without_a_result": 0, "barrier_standard_error_eV": 0.27, "barrier_standard_error_is": "from the 0.27 eV by which such a contact's cells usually scatter", "chemical_potentials_against_the_elements_eV": {"Ga": -2.61, "O": -1.74, "V": -0.19, "Ge": -0.1}, "cells": [{"contact_face": "(10-10)", "contact_strains_percent": [-4.6, -6.6], "area_angstrom2": 55.9, "formula": "Ga48Ge35O72V23", "electron_barrier_eV": 0.44, "hole_barrier_eV": 3.75, "interface_energy_J_per_m2": 0.85, "k_mesh": [4, 4, 1], "largest_force_eV_per_angstrom": 0.145, "relaxation_settled": true, "thickest_mixed_layer_angstrom": 0.0, "contact_atoms": 58, "contact_atoms_over_3.6_angstrom_from_the_semiconductors": 39, "structure_from_the_learned_potential": {"lattice_angstrom": [[4.557, 6.128, 0.0], [-4.557, 6.128, 0.0], [2.117, 1.516, 37.566]], "species": ["Ge", "Ge", "V", "V", "V", "V", "Ge", "Ge", "Ge", "Ge", "Ge", "Ge", "V", "V", "V", "V", "O", "O", "O", "Ga", "Ga", "Ga", "O", "O", "O", "Ga", "Ga", "Ga", "O", "O", "O", "O", "O", "O", "Ga", "Ga", "Ga", "O", "O", "O", "Ga", "Ga", "Ga", "O", "O", "O", "O", "O", "O", "Ga", "Ga", "Ga", "O", "O", "O", "Ga", "Ga", "Ga", "O", "O", "O", "O", "O", "O", "Ga", "Ga", "Ga", "O", "O", "O", "Ga", "Ga", "Ga", "O", "O", "O", "O", "O", "O", "Ga", "Ga", "Ga", "O", "O", "O", "Ga", "Ga", "Ga", "O", "O", "O", "O", "O", "O", "Ga", "Ga", "Ga", "O", "O", "O", "Ga", "Ga", "Ga", "O", "O", "O", "O", "O", "O", "Ga", "Ga", "Ga", "O", "O", "O", "Ga", "Ga", "Ga", "O", "O", "O", "O", "O", "O", "Ga", "Ga", "Ga", "O", "O", "O", "Ga", "Ga", "Ga", "O", "O", "O", "V", "Ge", "V", "Ge", "V", "Ge", "Ge", "Ge", "V", "V", "V", "V", "Ge", "Ge", "Ge", "Ge", "Ge", "Ge", "V", "V", "Ge", "Ge", "Ge", "Ge", "Ge", "Ge", "V", "V", "V", "V", "Ge", "Ge", "Ge", "Ge", "Ge", "Ge", "V", "V", "Ge", "Ge", "Ge", "Ge"], "cartesian_positions_angstrom": [[-3.73, 6.389, -15.32], [0.787, 6.351, -15.313], [-0.285, 8.421, -14.732], [-2.623, 4.318, -14.695], [1.923, 4.304, -14.669], [-0.373, 2.332, -14.61], [3.14, 6.306, -13.997], [-1.486, 6.445, -13.762], [1.833, 8.447, -13.246], [1.647, 2.551, -12.928], [0.047, 10.113, -12.862], [-0.624, 4.142, -12.77], [0.711, 6.327, -12.478], [-3.664, 6.367, -12.476], [2.544, 4.986, -12.051], [-0.835, 1.503, -11.905], [0.085, 6.465, -10.773], [-3.069, 6.208, -10.75], [3.013, 6.294, -10.639], [-1.563, 3.524, -10.316], [-0.067, 9.493, -10.282], [1.545, 3.423, -10.27], [-0.052, 2.28, -10.099], [1.528, 8.59, -9.871], [-1.549, 8.46, -9.784], [-1.506, 6.604, -9.544], [1.509, 6.684, -9.398], [0.025, 0.416, -9.363], [-1.482, 4.747, -8.924], [-0.021, 10.791, -8.858], [1.484, 4.71, -8.827], [0.002, 6.77, -8.12], [-3.039, 6.73, -8.118], [3.043, 6.761, -8.095], [0.017, 4.845, -7.435], [3.018, 4.821, -7.416], [-3.045, 4.826, -7.412], [0.004, 2.916, -7.22], [1.522, 9.062, -7.135], [-1.528, 9.062, -7.097], [-3.042, 8.079, -6.794], [-0.004, 8.093, -6.785], [3.045, 8.104, -6.779], [-1.512, 5.173, -6.299], [-0.006, 11.326, -6.283], [1.514, 5.21, -6.27], [3.042, 7.614, -5.038], [0.0, 7.599, -5.037], [-3.044, 7.598, -5.043], [-1.519, 4.751, -4.484], [0.0, 10.878, -4.484], [1.519, 4.751, -4.484], [-1.519, 9.885, -4.196], [0.0, 3.757, -4.196], [1.519, 9.885, -4.196], [-1.519, 7.976, -3.866], [0.0, 1.848, -3.866], [1.519, 7.976, -3.866], [-1.519, 6.085, -3.178], [0.0, 12.213, -3.178], [1.519, 6.085, -3.178], [3.038, 8.141, -2.462], [0.0, 8.141, -2.462], [-3.038, 8.141, -2.462], [3.038, 6.251, -1.775], [0.0, 6.251, -1.775], [-3.038, 6.251, -1.775], [3.038, 4.341, -1.445], [0.0, 4.341, -1.445], [-3.038, 4.341, -1.445], [-1.519, 3.348, -1.156], [0.0, 9.476, -1.156], [1.519, 3.348, -1.156], [-1.519, 6.604, -0.616], [0.0, 0.476, -0.616], [1.519, 6.604, -0.616], [-1.519, 2.88, 0.616], [0.0, 9.008, 0.616], [1.519, 2.88, 0.616], [-1.519, 6.136, 1.156], [0.0, 0.008, 1.156], [1.519, 6.136, 1.156], [3.038, 5.143, 1.445], [0.0, 5.143, 1.445], [-3.038, 5.143, 1.445], [-1.519, 9.361, 1.775], [0.0, 3.233, 1.775], [1.519, 9.361, 1.775], [-1.519, 7.471, 2.462], [0.0, 1.343, 2.462], [1.519, 7.471, 2.462], [-1.519, 3.399, 3.178], [0.0, 9.527, 3.178], [1.519, 3.399, 3.178], [3.038, 7.636, 3.866], [0.0, 7.636, 3.866], [-3.038, 7.636, 3.866], [3.038, 5.727, 4.196], [0.0, 5.727, 4.196], [-3.038, 5.727, 4.196], [-1.519, 4.734, 4.484], [0.0, 10.861, 4.484], [1.519, 4.734, 4.484], [-1.518, 8.017, 5.032], [-0.0, 1.886, 5.047], [1.519, 8.001, 5.042], [-1.512, 4.276, 6.278], [0.001, 10.398, 6.27], [1.513, 4.297, 6.292], [-1.523, 7.533, 6.777], [1.521, 7.512, 6.789], [0.005, 1.408, 6.802], [-3.034, 6.542, 7.109], [3.046, 6.549, 7.145], [-0.01, 6.557, 7.156], [-3.034, 4.632, 7.4], [3.045, 4.648, 7.409], [-0.008, 4.647, 7.431], [-1.52, 8.877, 8.094], [1.533, 8.848, 8.111], [-0.009, 2.741, 8.147], [0.024, 10.908, 8.83], [-1.522, 4.754, 8.87], [1.497, 4.806, 8.903], [0.007, 9.001, 9.392], [1.492, 2.913, 9.473], [-1.516, 2.863, 9.526], [-3.024, 7.166, 9.784], [0.013, 7.128, 9.902], [3.08, 7.099, 9.898], [-1.525, 6.141, 10.124], [-4.502, 6.106, 10.167], [1.547, 6.11, 10.263], [-1.546, 9.398, 10.638], [1.483, 9.19, 10.712], [0.03, 3.167, 10.824], [-1.295, 9.885, 12.33], [-1.674, 5.395, 12.39], [0.913, 8.652, 12.373], [0.47, 11.522, 12.442], [-0.068, 3.559, 12.597], [1.554, 5.771, 12.747], [3.036, 7.867, 13.473], [-1.457, 7.822, 13.512], [-2.825, 3.866, 14.186], [1.763, 3.81, 14.384], [-0.429, 5.842, 14.51], [3.922, 5.835, 14.541], [0.677, 1.714, 14.831], [0.733, 7.925, 15.057], [1.748, 5.837, 15.819], [-2.784, 5.827, 15.69], [-0.58, 9.866, 15.593], [-0.594, 3.688, 15.45], [2.915, 7.893, 16.549], [-1.634, 7.87, 16.525], [1.826, 3.786, 17.29], [-2.699, 3.814, 17.303], [4.054, 5.777, 17.215], [-0.516, 5.744, 17.201], [0.612, 7.885, 17.875], [0.611, 1.759, 17.859], [1.772, 5.816, 18.648], [-2.782, 5.831, 18.647], [-0.492, 3.811, 18.744], [-0.494, 9.944, 18.711], [2.9, 7.871, 19.393], [-1.656, 7.886, 19.388], [-0.477, 5.853, 20.051], [4.077, 5.831, 20.071], [1.78, 3.827, 20.087], [-2.786, 3.826, 20.083], [0.634, 7.888, 20.795], [0.642, 1.754, 20.804], [-0.5, 3.798, 21.505], [-0.457, 9.921, 21.621], [1.736, 5.86, 21.642], [-2.799, 5.862, 21.616]]}, "structure_relaxed_in_r2scan": {"lattice_angstrom": [[4.557, 6.128, 0.0], [-4.557, 6.128, 0.0], [2.143, 1.5, 37.67]], "species": ["Ge", "Ge", "V", "V", "V", "V", "Ge", "Ge", "Ge", "Ge", "Ge", "Ge", "V", "V", "V", "V", "O", "O", "O", "Ga", "Ga", "Ga", "O", "O", "O", "Ga", "Ga", "Ga", "O", "O", "O", "O", "O", "O", "Ga", "Ga", "Ga", "O", "O", "O", "Ga", "Ga", "Ga", "O", "O", "O", "O", "O", "O", "Ga", "Ga", "Ga", "O", "O", "O", "Ga", "Ga", "Ga", "O", "O", "O", "O", "O", "O", "Ga", "Ga", "Ga", "O", "O", "O", "Ga", "Ga", "Ga", "O", "O", "O", "O", "O", "O", "Ga", "Ga", "Ga", "O", "O", "O", "Ga", "Ga", "Ga", "O", "O", "O", "O", "O", "O", "Ga", "Ga", "Ga", "O", "O", "O", "Ga", "Ga", "Ga", "O", "O", "O", "O", "O", "O", "Ga", "Ga", "Ga", "O", "O", "O", "Ga", "Ga", "Ga", "O", "O", "O", "O", "O", "O", "Ga", "Ga", "Ga", "O", "O", "O", "Ga", "Ga", "Ga", "O", "O", "O", "V", "Ge", "V", "Ge", "V", "Ge", "Ge", "Ge", "V", "V", "V", "V", "Ge", "Ge", "Ge", "Ge", "Ge", "Ge", "V", "V", "Ge", "Ge", "Ge", "Ge", "Ge", "Ge", "V", "V", "V", "V", "Ge", "Ge", "Ge", "Ge", "Ge", "Ge", "V", "V", "Ge", "Ge", "Ge", "Ge"], "cartesian_positions_angstrom": [[-3.731, 6.385, -15.382], [0.782, 6.359, -15.329], [-0.38, 8.45, -14.732], [-2.572, 4.309, -14.734], [1.929, 4.287, -14.776], [-0.395, 2.332, -14.608], [3.158, 6.264, -14.011], [-1.447, 6.418, -13.8], [1.845, 8.338, -13.251], [1.674, 2.575, -13.015], [0.268, 10.154, -12.935], [-0.674, 4.114, -12.761], [0.794, 6.194, -12.439], [-3.614, 6.378, -12.474], [2.781, 4.815, -12.106], [-0.835, 1.457, -11.863], [0.1, 6.414, -10.748], [-3.066, 6.218, -10.725], [3.028, 6.267, -10.622], [-1.585, 3.546, -10.339], [-0.121, 9.524, -10.267], [1.574, 3.446, -10.299], [-0.06, 2.277, -10.112], [1.498, 8.606, -9.874], [-1.569, 8.44, -9.731], [-1.491, 6.597, -9.568], [1.513, 6.691, -9.412], [0.032, 0.428, -9.357], [-1.494, 4.747, -8.894], [-0.014, 10.817, -8.788], [1.494, 4.708, -8.792], [0.015, 6.771, -8.1], [-3.05, 6.738, -8.084], [3.038, 6.781, -8.085], [0.02, 4.862, -7.446], [3.017, 4.837, -7.419], [-3.048, 4.844, -7.416], [0.006, 2.937, -7.168], [1.521, 9.081, -7.09], [-1.526, 9.08, -7.038], [-3.038, 8.09, -6.798], [-0.004, 8.1, -6.796], [3.044, 8.116, -6.782], [-1.509, 5.184, -6.278], [-0.009, 11.343, -6.255], [1.514, 5.224, -6.247], [3.042, 7.634, -5.021], [0.001, 7.621, -5.024], [-3.043, 7.619, -5.025], [-1.519, 4.751, -4.484], [0.0, 10.878, -4.484], [1.519, 4.751, -4.484], [-1.519, 9.885, -4.196], [0.0, 3.757, -4.196], [1.519, 9.885, -4.196], [-1.519, 7.976, -3.866], [0.0, 1.848, -3.866], [1.519, 7.976, -3.866], [-1.519, 6.085, -3.178], [0.0, 12.213, -3.178], [1.519, 6.085, -3.178], [3.038, 8.141, -2.462], [0.0, 8.141, -2.462], [-3.038, 8.141, -2.462], [3.038, 6.251, -1.775], [0.0, 6.251, -1.775], [-3.038, 6.251, -1.775], [3.038, 4.341, -1.445], [0.0, 4.341, -1.445], [-3.038, 4.341, -1.445], [-1.519, 3.348, -1.156], [0.0, 9.476, -1.156], [1.519, 3.348, -1.156], [-1.519, 6.604, -0.616], [0.0, 0.476, -0.616], [1.519, 6.604, -0.616], [-1.519, 2.88, 0.616], [0.0, 9.008, 0.616], [1.519, 2.88, 0.616], [-1.519, 6.136, 1.156], [0.0, 0.008, 1.156], [1.519, 6.136, 1.156], [3.038, 5.143, 1.445], [0.0, 5.143, 1.445], [-3.038, 5.143, 1.445], [-1.519, 9.361, 1.775], [0.0, 3.233, 1.775], [1.519, 9.361, 1.775], [-1.519, 7.471, 2.462], [0.0, 1.343, 2.462], [1.519, 7.471, 2.462], [-1.519, 3.399, 3.178], [0.0, 9.527, 3.178], [1.519, 3.399, 3.178], [3.038, 7.636, 3.866], [0.0, 7.636, 3.866], [-3.038, 7.636, 3.866], [3.038, 5.727, 4.196], [0.0, 5.727, 4.196], [-3.038, 5.727, 4.196], [-1.519, 4.734, 4.484], [0.0, 10.861, 4.484], [1.519, 4.734, 4.484], [-1.519, 7.996, 5.016], [-0.001, 1.866, 5.029], [1.518, 7.983, 5.024], [-1.513, 4.267, 6.259], [-0.0, 10.386, 6.248], [1.515, 4.283, 6.269], [-1.525, 7.519, 6.782], [1.519, 7.503, 6.793], [0.002, 1.399, 6.806], [-3.039, 6.522, 7.051], [3.044, 6.528, 7.086], [-0.01, 6.53, 7.097], [-3.036, 4.615, 7.405], [3.044, 4.629, 7.416], [-0.006, 4.627, 7.436], [-1.512, 8.867, 8.071], [1.527, 8.845, 8.085], [-0.008, 2.738, 8.121], [0.022, 10.9, 8.798], [-1.532, 4.749, 8.841], [1.505, 4.789, 8.864], [0.001, 8.987, 9.399], [1.491, 2.902, 9.496], [-1.517, 2.866, 9.541], [-3.026, 7.151, 9.716], [0.003, 7.104, 9.842], [3.069, 7.098, 9.83], [-1.533, 6.134, 10.132], [-4.512, 6.116, 10.144], [1.544, 6.109, 10.252], [-1.529, 9.378, 10.62], [1.473, 9.152, 10.691], [0.015, 3.187, 10.79], [-1.308, 9.868, 12.349], [-1.728, 5.471, 12.411], [0.915, 8.578, 12.366], [0.391, 11.58, 12.424], [-0.093, 3.653, 12.587], [1.555, 5.773, 12.748], [3.079, 7.892, 13.471], [-1.498, 7.82, 13.556], [-2.875, 3.841, 14.074], [1.735, 3.787, 14.328], [-0.451, 5.85, 14.522], [3.9, 5.848, 14.546], [0.673, 1.685, 15.002], [0.769, 7.903, 15.107], [1.736, 5.777, 15.845], [-2.788, 5.747, 15.69], [-0.608, 9.824, 15.444], [-0.638, 3.671, 15.417], [2.923, 7.844, 16.561], [-1.622, 7.815, 16.472], [1.877, 3.731, 17.327], [-2.685, 3.77, 17.366], [4.075, 5.7, 17.211], [-0.514, 5.691, 17.207], [0.587, 7.86, 17.88], [0.619, 1.714, 17.899], [1.787, 5.796, 18.638], [-2.752, 5.809, 18.666], [-0.468, 3.777, 18.777], [-0.481, 9.913, 18.787], [2.894, 7.839, 19.452], [-1.646, 7.854, 19.482], [-0.438, 5.82, 20.081], [4.096, 5.815, 20.113], [1.785, 3.816, 20.126], [-2.775, 3.805, 20.136], [0.652, 7.862, 20.915], [0.654, 1.736, 20.837], [-0.509, 3.778, 21.579], [-0.467, 9.905, 21.625], [1.784, 5.831, 21.699], [-2.752, 5.844, 21.654]]}}], "notes_on_the_results": {"notes": ["the search could add or remove atoms at the chemical potentials given, as if from a reservoir, and the interface energy includes what that gained; had the two crystals been their only source, with pure elements left over, the same cells would give 1.00 J/m², or less if those elements reacted in turn", "the valence edge is the highest level on the k-mesh, without spin–orbit coupling, so the gap and the hole barrier may be a little over this method's converged values"]}, "run_times": ["structure search with the learned potential PET-MAD (178 atoms): 1,342 s on 16 vCPUs (AMD EPYC).", "r²SCAN relaxation (178 atoms): 354 s on 16 vCPUs (AMD EPYC).", "r²SCAN single point (178 atoms): 680 s on 16 vCPUs (AMD EPYC)."]}